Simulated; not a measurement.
{"formula": "Pd3Bi2S2", "space_group": "C2/m", "property": "Seebeck coefficient against doping and temperature", "of": {"carriers": "electrons"}, "method": {"name": "Boltzmann equation at a constant relaxation time, on r²SCAN's bands with spin–orbit coupling", "program": "The DFT code and BoltzTraP2 26.3.1", "known_error": "In our tests on six undoped semimetals at 300 K, it had the wrong sign in four, and missed the measured coefficients by 9 to 177 μV/K. In later tests with the DFT code on ScAs and WSi₂, whose bands overlap by over 1 eV, it had the right signs, and missed their small coefficients by up to 7 μV/K. Our only test on a doped crystal whose bands overlap by over 0.1 eV in r²SCAN was Cu₃SbSe₄, which is really a semiconductor, and there it missed measured coefficients by up to 340 μV/K."}, "notes": ["Each mass is that of one parabolic band with as many electrons and the same conductivity or Seebeck coefficient. Those are of the electrons alone, and count the undoped crystal's own among them.", "The values without an axis are for grains of all orientations side by side. In so low a symmetry the axes are the conductivity's principal ones, which are found anew at each doping and temperature.", "While one sign of carrier conducts, the coefficient depends on how the relaxation time changes with energy, and not on its length. The second set of values has scattering in proportion to the density of states, which in doped crystals missed measurements by more, nearly always falling short, and sometimes had the wrong sign. Among undoped semimetals it had the measured sign in CoSi, NbP, NbAs, TaAs and ScAs, but on r²SCAN's bands not in Fe₂VAl.", "Doping only moves the Fermi level in the static crystal's bands, which is crude at 10²¹ per cm³. Phonon drag and polarons are left out, and whether the crystal can be so doped or so heated isn't calculated.", "The remaining notes are on the crystal's structure and ground state.", "A real form can lie above another if it is made at high pressure or temperature. DFT can also misrank two forms, as r²SCAN puts rutile above anatase, and hcp Co above bcc."], "caution": "Some of these results are doubtful; see the notes after them.", "structure": {"cell": {"a": 11.916, "b": 8.387, "c": 8.335, "beta": 134.25}, "sites": [["Pd", "4e", 0.25, 0.25, 0], ["Pd", "4g", 0, 0.2227, 0], ["Pd", "4i", 0.4728, 0, 0.6948], ["Bi", "4i", 0.2474, 0, 0.2366], ["Bi", "4i", 0.2802, 0, 0.783], ["S", "8j", 0.0225, 0.2206, 0.3032]], "relaxed_in": "r²SCAN", "starting_structure": "a calculated one from the Materials Project"}, "values": {"net_doping_per_cm3": [1e+18, 1e+19, 1e+20, 1e+21], "seebeck_coefficient_microvolt_per_K": {"300 K": [-6, -6, -6, -2], "600 K": [-12, -12, -11, -5], "900 K": [-15, -15, -15, -9]}, "seebeck_coefficient_with_scattering_by_density_of_states_microvolt_per_K": {"300 K": [-6, -6, -6, -4], "600 K": [-7, -7, -7, -2], "900 K": [-6, -6, -6, -1]}, "seebeck_coefficient_by_axis_microvolt_per_K": {"best conducting": {"300 K": [-4, -4, -4, 1], "600 K": [-9, -9, -8, -1], "900 K": [-14, -13, -13, -5]}, "second": {"300 K": [-10, -10, -9, -3], "600 K": [-17, -17, -16, -8], "900 K": [-22, -22, -21, -12]}, "third": {"300 K": [-5, -5, -6, -5], "600 K": [-8, -8, -8, -8], "900 K": [-9, -9, -10, -11]}}, "conductivity_over_relaxation_time_1e18_per_ohm_m_s": {"300 K": [170, 170, 170, 170], "600 K": [160, 160, 160, 170], "900 K": [160, 160, 160, 160]}, "conductivity_over_relaxation_time_by_axis_1e18_per_ohm_m_s": {"best conducting": {"300 K": [230, 230, 230, 230], "600 K": [220, 220, 220, 230], "900 K": [210, 210, 210, 220]}, "second": {"300 K": [160, 160, 170, 170], "600 K": [160, 160, 160, 170], "900 K": [150, 150, 150, 160]}, "third": {"300 K": [100, 100, 100, 110], "600 K": [100, 100, 100, 110], "900 K": [100, 100, 100, 110]}}, "undoped_seebeck_coefficient_microvolt_per_K": {"300 K": -6, "600 K": -12, "900 K": -15}, "undoped_seebeck_coefficient_with_scattering_by_density_of_states_microvolt_per_K": {"300 K": -6, "600 K": -7, "900 K": -6}, "undoped_seebeck_coefficient_by_axis_microvolt_per_K": {"best conducting": {"300 K": -4, "600 K": -9, "900 K": -14}, "second": {"300 K": -10, "600 K": -17, "900 K": -22}, "third": {"300 K": -5, "600 K": -8, "900 K": -9}}, "undoped_conductivity_over_relaxation_time_1e18_per_ohm_m_s": {"300 K": 170, "600 K": 160, "900 K": 160}, "undoped_conductivity_over_relaxation_time_by_axis_1e18_per_ohm_m_s": {"best conducting": {"300 K": 230, "600 K": 220, "900 K": 210}, "second": {"300 K": 160, "600 K": 160, "900 K": 150}, "third": {"300 K": 100, "600 K": 100, "900 K": 100}}, "undoped_carriers_of_each_sign_per_cm3": {"300 K": 1.5e+21, "600 K": 1.6e+21, "900 K": 1.7e+21}, "fermi_level_above_the_conduction_band_bottom_eV": {"300 K": [0.41, 0.41, 0.42, 0.48], "600 K": [0.41, 0.41, 0.42, 0.48], "900 K": [0.41, 0.41, 0.42, 0.48]}, "conductivity_mass_in_electron_masses": {"300 K": [0.49, 0.49, 0.5, 0.58], "600 K": [0.53, 0.53, 0.54, 0.62], "900 K": [0.6, 0.6, 0.61, 0.69]}, "seebeck_mass_in_electron_masses": {"300 K": [1.2, 1.2, 1.1, 0.88], "600 K": [1.1, 1.1, 1.1, 0.89], "900 K": [1.0, 1.0, 1.0, 0.9]}, "highest_power_factor_over_relaxation_time_1e10_W_per_m_K2_s": {"300 K": 0.68, "600 K": 2.2, "900 K": 3.7}, "doping_at_that_power_factor_per_cm3": {"300 K": 1e+17, "600 K": 1e+17, "900 K": 1e+17}, "seebeck_coefficient_at_that_power_factor_microvolt_per_K": {"300 K": -6, "600 K": -12, "900 K": -15}, "overlap_of_these_bands_eV": 1.63}, "ground_state": {"method": "r²SCAN", "program": "dft", "energy_above_hull_meV_per_atom": 11, "magnetic_order": "none"}, "notes_on_the_results": {"notes": ["The undoped crystal's own electrons and holes change the coefficient by 10 μV/K or more up to 10²¹ per cm³ at 300 K, up to 10²¹ at 600 K and up to 10²¹ at 900 K, and the second set's often at heavier doping and lower temperature too. Those values hang on the overlap, and on giving electrons and holes the same relaxation time. r²SCAN can close a real gap. HSE06 gives these bands no gap.", "The bands have an overlap of 1.63 eV, against an overlap of 1.31 eV without spin–orbit coupling. A narrow gap or an overlap can change much with the method, and these results with it.", "Within 0.3 eV of their bottom, the conduction bands have minima at the zone-boundary point k = (0, 0, 0.5) (one valley), at the zone-boundary point k = (1, 0, 0) (one valley, 0.07 eV higher) and at a point near k = (0.48, 0.52, −0.18) (4 valleys, 0.16 eV higher). Here k is in the reciprocal axes of the conventional cell. Valleys with a barrier of under 15 meV between them count as one.", "BoltzTraP2 interpolated the bands from 819 k-points that symmetry leaves distinct, and misses further points in and around the overlap by about 7 meV.", "If the real crystal has a gap, even HSE06 may leave it too narrow or closed, since the structure was relaxed without one, which can move the bonds that set it.", "The undoped values hang on the overlap, and the coefficient above all on the assumption that electrons and holes have the same relaxation time.", "The highest power factor is sought among the dopings of 10¹⁷ to 10²¹ per cm³ that give the coefficient the carriers' own sign, and leave the Fermi level within 0.5 eV of the overlap. At 300, 600 and 900 K it is still rising at one of those limits. At 300, 600 and 900 K its coefficient is under 100 μV/K in size, so the carriers' own conduction of heat would leave a poor thermoelectric.", "The remaining notes are on the crystal's structure and ground state.", "The crystal lies 11 meV per atom above another structure of this formula, one from the Materials Project in space group I2_13."]}, "run_times": {"this_property": ["r²SCAN+SOC single point with band energies, 7 runs (14 atoms, 192 k-points): from 90 s (bands at 136 k-points) to 2.8 min (bands at 137 k-points) on 16 vCPUs (Intel Xeon), summing to 15 min.", "BoltzTraP2, band interpolation and Boltzmann transport (14 atoms, 16 bands, 819 irreducible k-points): 25 s on 4 vCPUs (AMD EPYC).", "BoltzTraP2, band interpolation and search for valleys (14 atoms, 16 bands, 819 irreducible k-points): 17 s on 4 vCPUs (AMD EPYC).", "Together these used 4.1 vCPU-hours."]}}